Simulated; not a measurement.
{"fragment": "Si2Cl6", "formula": "Si2Cl6", "covered_by": "Si*, 25 in the cell, or 15.8 a nm²", "face": "PtSi(011)", "about": "Part of a network of reactions for the thermal atomic layer deposition of PtSi on itself. The slab was cut from the crystal at rev-vdW-DF2's lattice (a = 5.657, b = 3.626, c = 5.967 Å), and is 8.2 Å thick, with its lowest 50% of atoms held and Si outermost. In rev-vdW-DF2 it had the lowest surface energy of 37 endings of 9 low-index faces that aren't polar, each in its smallest cell, at chemical potentials midway between those of the film's equilibria with its two neighbouring solids. In rev-vdW-DF2's tests of this slab with Cl, CO and an adatom, a finer k-mesh than the energies' moved an energy of adsorption by up to 0.02 eV (1.4%), and more held layers by 0.11 eV (9.7%), where the percentages are of those energies' mean size.", "method": "Plane-wave PAW DFT in our DFT code. rev-vdW-DF2 made the structures and vibrations, from starts that learned potentials proposed, and r²SCAN+rVV10, optB88-vdW and RPBE are single points on those structures. optB88-vdW is close kin to rev-vdW-DF2, so their agreement shows little. RPBE has no dispersion, so it binds large fragments too weakly, to the slab and to each other. A star marks what is adsorbed. Energies are electronic, with no zero-point energy unless they say so. PET-MAD ran with D3 dispersion. The slab is Pt48Si48, with its lowest 48 atoms held, in a cell of 1.58 nm² by 30 Å, with a dipole correction. Its k-mesh is 2×2 shifted for structures and 2×2 shifted for energies, which are extrapolated from a Gaussian smearing of 0.2 eV. Each energy had a search for lower electronic states. rev-vdW-DF2's also tested for a magnet, and the other methods have spin only where it found one. In a bond or a structure the slab's atoms are marked (s) and the layer's (l), and z is from the slab's highest atom under the layer alone. Atoms count as bonded within 1.22 times the sum of their covalent radii plus 0.1 Å, and hollows of different stacking aren't told apart. Wavenumbers are with the slab held still, so by the reduced mass the stretch of a bond to one of its atoms is too low, by up to about half where that atom is much the lighter. The layer is held still too, so the stretch of a heavy atom's bond to one of its light atoms can be several times too low. The layer serves as the surface. Its atoms stay near their places in the lowest arrangement found in which all touch the slab, and none of the slab's moves by over about 1.8 Å. Each energy is taken against that layer alone. Whatever the equation names is added to the whole layer. Whether such a layer would form, or last at a process's temperature, isn't tested here.", "the_layer_alone_in_rev-vdW-DF2": {"copies_by_their_bonds": {"Si to 1 Pt and 1 Si": 13, "Si to 1 Si": 7, "Si to 1 Pt and 2 Si": 2, "Si to 2 Pt and 1 Si": 2, "no bond to the slab": 1}, "contacts_of_bonding_length_between_copies": {"Si–Si": 39}, "it_rebuilds_the_face": "It moves atoms of the slab by up to about 0.8 Å."}, "known_errors": ["Against 9 binding energies of H, O and small molecules on Ru, Rh and Ir, derived from measurements, the mean absolute error was 0.33 eV (29% of the mean size) in rev-vdW-DF2, 0.49 (43%) in r²SCAN+rVV10, 0.33 (29%) in optB88-vdW and 0.29 (25%) in RPBE. In rev-vdW-DF2, all of them were too strong. RPBE's error is mostly that of NH₃ and two alkanes, which it binds too weakly or not at all. In rev-vdW-DF2, 7 differences between them of over 0.2 eV (0.61 on average) were 25% off, and 100% had the right sign. So rev-vdW-DF2 missed our pass mark (0.2 eV and 25%, with differences under 50% off and 85% right in sign). Trends between faces are barely tested. No measured case had a halogen, a precursor or a large ligand, or was on Mo or a compound.", "That check is of clean faces. Among spectators only two values were checked, water's binding among O on Ru and CO's barrier to burning among O on Rh (with 0.44 of a layer, against the measured 0.5), and the mean absolute error was 0.18 eV (20% of the mean size) in rev-vdW-DF2, 0.33 (37%) in r²SCAN+rVV10, 0.18 (21%) in optB88-vdW and 0.27 (30%) in RPBE. These are too few for a pass.", "A lower arrangement may exist. A fragment that is no step's reactant has seldom had such a start.", "Of 161 random states and tops on covered faces, a search twice as long from another seed found one lower by over 0.1 eV for 29 (18%), by 1.12 eV at most, and only a higher one for 25. It found one for 1 of the 2 that had none.", "In 14 random cases with no spin in the narrower cells, VASP's r²SCAN+rVV10 gave the saddles' heights over their two ends within 0.008 eV of this program's on average (1.0% of their mean size), and 0.04 eV at worst."], "search": "The learned potential PET-MAD relaxed 112 starts, and then 96 changes to the lowest. The starts brought the free molecule down onto the layer, so a lower form may lie behind a barrier. Another learned potential relaxed the lowest again, with more starts. DFT relaxed 5 of the proposed structures.", "reaction": "Si2Cl6(g) → Si2Cl6*", "its_energy_eV": {"covered": {"rev-vdW-DF2": -0.6, "r²SCAN+rVV10": -0.61, "optB88-vdW": -0.76, "RPBE": 0.47, "range": "1.23 eV, 202% of their mean size (0.16 eV without RPBE)", "signs": "differ, but only by RPBE's"}, "clean": {"rev-vdW-DF2": -0.51, "r²SCAN+rVV10": -0.57, "optB88-vdW": -0.67, "RPBE": 0.34}}, "rise_from_the_clean_face_eV": {"rev-vdW-DF2": -0.09, "r²SCAN+rVV10": -0.04, "optB88-vdW": -0.09, "RPBE": 0.12, "range": "0.21 eV, of values near zero (0.05 eV without RPBE)", "signs": "differ, but only by RPBE's"}, "in_rev-vdW-DF2": {"bonded": "no bond to the slab", "bonded_on_the_clean_face": "no bond to the slab", "bonds_to_the_slab_Å": "none, and the nearest contact is 3.54 Å", "own_bonds_Å": {"Cl1–Si2": 2.06, "Si2–Cl3": 2.05, "Si2–Cl4": 2.05, "Si2–Si5": 2.37, "Si5–Cl6": 2.05, "Si5–Cl7": 2.05, "Si5–Cl8": 2.05}, "bader_charge_e": -0.09, "bader_charges_e": {"Cl1": -0.74, "Si2": 2.14, "Cl3": -0.73, "Cl4": -0.71, "Si5": 2.14, "Cl6": -0.71, "Cl7": -0.73, "Cl8": -0.73}, "work_function_eV": {"the_layer_alone": 4.58, "with_it": 4.54}, "wavenumbers_cm-1": "9 15 20 33 34 37 40 76 82 113 118 128 161 169 192 199 225 323 429 554 556 562 573 578", "structure_Å": "Cl1 0.00 0.00 4.84; Si2 1.65 0.66 5.87; Cl3 2.48 2.27 4.90; Cl4 1.04 1.27 7.73; Si5 3.25 -1.07 6.13; Cl6 3.62 -1.33 8.13; Cl7 2.52 -2.84 5.37; Cl8 5.02 -0.60 5.21"}, "run_times": ["a search for a fragment's layers with the learned potential PET-MAD (124 atoms): 2,722 s on 16 vCPUs (AMD EPYC).", "anneals by molecular dynamics, and relaxations with a learned potential, and not DFT (121 atoms): 119 s on one shared H100.", "relaxations with a learned potential, and not DFT, 2 runs (121 to 129 atoms): 1 to 18 s each on one shared H100.", "rev-vdW-DF2 relaxation of a slab in our DFT code, 9 runs (121 to 129 atoms): 138 to 776 s each on 16 vCPUs (AMD EPYC, Intel Xeon).", "rev-vdW-DF2 single point on a slab in our DFT code, with a search for lower electronic states, 4 runs (121 to 129 atoms): 53 to 506 s each on 16 vCPUs (AMD EPYC).", "a search for a fragment's poses with the learned potential PET-MAD (129 atoms): 1,493 s on 16 vCPUs (Intel Xeon).", "r²SCAN+rVV10 single point on a slab in our DFT code, with a search for lower electronic states, 2 runs (121 to 129 atoms): 199 to 326 s each on 16 vCPUs (AMD EPYC).", "optB88-vdW single point on a slab in our DFT code, with a search for lower electronic states, 2 runs (121 to 129 atoms): 57 to 74 s each on 16 vCPUs (AMD EPYC, Intel Xeon).", "RPBE single point on a slab in our DFT code, with a search for lower electronic states, 2 runs (121 to 129 atoms): 65 s each on 16 vCPUs (AMD EPYC, Intel Xeon).", "rev-vdW-DF2 force constants of an adsorbate by finite differences in our DFT code, 2 runs (129 atoms): 994 to 1,099 s each on 16 vCPUs (Intel Xeon)."]}